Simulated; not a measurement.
{"formula": "Sn3Ir2Te3", "space_group": "R-3", "property": "spin–orbit splittings at the band edges", "method": {"name": "r²SCAN with spin–orbit coupling", "program": "dft", "known_error": "In our tests on 11 semiconductors with no atom heavier than tellurium, r²SCAN's split-off energies were typically 5% under the measured ones (in Carrier and Wei, arXiv:cond-mat/0403409), while its gaps are usually too narrow, and its spin splittings have had only one test against measurement (Sakano et al., arXiv:1205.3005)."}, "notes": ["The bands, and so the gap, were made self-consistent with spin–orbit coupling, with no atom moved.", "The crystal has an inversion, which with time reversal keeps every level twofold, so no band's spins are split.", "The remaining notes are on the crystal's structure and ground state.", "Without spin–orbit coupling, a narrow gap in r²SCAN+rVV10 of a compound of Sb, Te, Hg or Tl can be too wide as well as too narrow."], "values": {"r²SCAN_gap_without_the_coupling_eV": 0.79, "r²SCAN_gap_with_the_coupling_eV": 0.79, "valence_top_at": "Γ", "conduction_bottom_at": "Γ", "valence_spin_splitting_meV": 0, "valence_spin_splitting_coefficient_α_eV_Å": 0, "conduction_spin_splitting_meV": 0, "conduction_spin_splitting_coefficient_α_eV_Å": 0}, "structure": {"cell": {"a": 13.238, "c": 16.242}, "sites": [["Sn", "18f", 0.0017, 0.1644, 0.3393], ["Sn", "18f", 0.0555, 0.7854, 0.9449], ["Ir", "6c", 0, 0, 0.2499], ["Ir", "18f", 0.0008, 0.5003, 0.7517], ["Te", "18f", 0.0163, 0.1797, 0.834], ["Te", "18f", 0.053, 0.6016, 0.1016]], "relaxed_in": "r²SCAN+rVV10", "starting_structure": "a calculated one from the Materials Project"}, "ground_state": {"method": "r²SCAN+rVV10", "program": "dft", "energy_above_hull_meV_per_atom": 0, "magnetic_order": "none"}, "notes_on_the_results": {"notes": ["Without the coupling, the conduction edge at Γ has three levels within 93 meV. With it, the second pair of levels there lies 40 meV higher than the first, and the third 165 meV higher. The closest fit to one threefold level has a split-off energy of 117 meV, with the reverse of the coupling's sign in p orbitals. That doesn't count as a value, since without the coupling another level lies 479 meV higher, and the coupling here may be strong enough to mingle the two.", "Without the coupling, the valence edge isn't a threefold level that lies clear of the other bands, so it gets no split-off energy."]}, "run_times": {"this_property": ["r²SCAN single point, 2 runs (32 atoms): 11 s (3×3×3 k-mesh) and 22 s (54 k-points) on 16 vCPUs (AMD EPYC).", "r²SCAN single point with band energies, 2 runs (32 atoms, 32 k-points): 16 s (bands at 3 k-points) and 28 s (bands at 26 k-points) on 16 vCPUs (AMD EPYC).", "r²SCAN+SOC single point with band energies (32 atoms, 3×3×3 k-mesh, with a search for the band edges over many further k-points): 57 s on 16 vCPUs (AMD EPYC).", "Together these used 36 vCPU-minutes."]}}